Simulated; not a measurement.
{"kind": "the pinning of a ferroelectric domain wall by a point defect", "material": "PbTiO₃", "phase": "the tetragonal perovskite (P4mm), whose non-polar parent is cubic", "condition": "on its own relaxed lattice", "wall": "head-to-tail 90° wall on (101)", "defect": "F in place of O, with a charge of +1", "site": "at (0.5, 0, 0.5) of the non-polar parent's cell", "method": "Plane-wave PAW DFT at 0 K, with no applied field and no zero-point energy, in our DFT code, whose builds are named with the runs below. The main method is r²SCAN+rVV10, on whose forces the structures were relaxed. The periodic cell has 260 sites and two walls, and is 37 Å long. Its vectors are held at the clean cell's for each place. The defect repeats every 9.6 Å along the wall, one to 89 Å², and every energy is for that area. A uniform background balances its charge, with no correction. Its images make a charged sheet, whose field can attract a wall that is more polarisable than a domain. One wall was put at 7 places, 1.4 Å apart. At each, the defect began on its own site, wherever the switching had carried that, and its diffusion wasn't searched. Deep in a domain the defect lies 10.0 Å or more from either wall. Each time DFT relaxed it, the learned potential PET-MAD then relaxed 11 shaken copies, and DFT tried the lowest other forms that it found, and those from the wall's other places, if any. These walls slide easily, so each was held in place by one weighted sum of the polar shifts about it, with steps that PET-MAD proposed, and the barriers are read from those seven energies, which makes them lower bounds. At the lowest place the wall was then let go. The values in r²SCAN, PBEsol, LDA and HSE06 are single points on the main method's structures, which tend to agree better than separate relaxations would. In one test such points' barriers in the LDA and HSE06 changed by 15 mJ/m² with the cell's length, which is more than this wall's whole barrier, so those aren't given. Our DFT code's energies are on a shifted 2×2×1 k-mesh, at a cutoff of 540 eV (510 in HSE06). Its search for lower electronic states was on for each of those points, which were closed shells, without spin.", "numerical_checks": "For 55 cases in AlN, GaN and ZnO, a cell of 1.5 or 2 times the area, with longer columns, changed 54 bindings by 0.012 eV on average (7% of their mean size, and 0.15 eV at most, though some under 0.04 eV rose by half or more), and one by 0.22 eV, or 46% (GaN's N vacancy with a charge of +3, which took another form in the wider cell). But the barrier through the defect, less the clean wall's, fell in 46 of the 47 that have one, on average by about 100% of its mean size, and in nine enough to change its sign. For three defects in PbTiO₃, at 2.25 times the area, those two changes were 27% and 87%. For six at HfO₂'s Pbca wall, at twice the area, they were 7% and 104%, and for a charged vacancy the second changed sign. At another of HfO₂'s (010) walls three bindings fell by 8 to 38%, most for a charged vacancy that had held the wall partway through a step. So barriers, and such bindings, hold only for the cell that is named. Other walls of fluorites, and the niobates, hadn't been compared so. In 16 cases VASP's bindings on the same structures differed by 4% on average. Three times as many shaken copies changed none of 15 defects in AlN, HfO₂ and PbTiO₃ by over 1 meV, but shakes can miss a lower form altogether. Only fluorites can have had such starts, and the method says if they did. ", "series": ["The head-to-tail 90° wall on (101), in PbTiO₃, on its own relaxed lattice, with a defect at (0.5, 0, 0.5) of the non-polar parent's cell, in a supercell of 260 sites, changing the defect"], "lab_check": "No measured barrier or binding energy was found, nor any directly measured wall energy, so those are unchecked. The check on walls' widths was missed. In the main method PbTiO₃'s 90° wall has a width 2ξ of 3.5 Å, against 10 to 15 Å imaged at room temperature (65 to 77% less), and its energy of 70 mJ/m² is 40% above an estimate from those images (both as quoted in arXiv:cond-mat/0109257). Its 180° wall on SrTiO₃'s lattice goes from −90% to +90% in 1.4 cells, against 2 to 3 (arXiv:2209.01912). BaTiO₃'s 90° wall couldn't be compared, since its unstrained tetragonal phase is unstable at 0 K. PbTiO₃'s c/a is 1.086 in the main method and 1.167 in plain r²SCAN, against 1.064 at room temperature (2 and 10% more; doi:10.1107/S2052520616005114). Fe paired with an oxygen vacancy pins walls more than Nb does, as the hardening of PZT suggests (PMC5458888).", "doubts": ["Some of these results are doubtful; see the notes after them."], "frame": "The wall lies in the xy plane, with the domain A above it and B below, and a step moves it upwards, so that B grows. From the non-polar parent, A's cations are shifted against its anions towards +x, and B's towards −x, and at a 90° wall both towards +z as well. A row is a line of atoms along x.", "meanings": "The binding energy is how far the lowest of the wall's places lies below the defect deep in the domain that it prefers. It's about zero or negative for a defect that repels the wall. The highest climb is the largest rise from any place to a later one as the wall passes, where steps beyond those calculated are taken to have the clean barrier.", "binding_energy_eV": {"r²SCAN+rVV10": 0.073, "r²SCAN": 0.076, "PBEsol": 0.066, "LDA": 0.077, "HSE06": 0.086}, "energy_deep_in_B_less_that_deep_in_A_eV": {"r²SCAN+rVV10": -0.001, "r²SCAN": -0.001, "PBEsol": -0.001, "LDA": -0.003, "HSE06": -0.002}, "clean_wall's_barrier_eV": {"r²SCAN+rVV10": 0.043, "r²SCAN": 0.047, "PBEsol": 0.047}, "highest_climb_to_pass_the_defect_upwards_and_downwards_eV": {"r²SCAN+rVV10": [0.117, 0.19], "r²SCAN": [0.124, 0.202], "PBEsol": [0.114, 0.181]}, "as_the_wall_passes": {"states": ["defect deep in A", "wall 4.3 Å below the defect", "wall 2.9 Å below the defect", "wall 1.5 Å below the defect", "wall 0.1 Å below the defect", "wall 1.2 Å above the defect", "wall 2.7 Å above the defect", "wall 4.2 Å above the defect", "defect deep in B"], "energies_eV": {"r²SCAN+rVV10": [0.0, 0.117, 0.002, -0.06, -0.074, -0.019, -0.045, -0.001], "r²SCAN": [0.0, 0.059, 0.124, 0.003, -0.061, -0.077, -0.019, -0.05, -0.001], "PBEsol": [0.0, 0.048, 0.114, 0.004, -0.05, -0.067, -0.007, -0.044, -0.001], "LDA": [0.0, 0.059, 0.01, -0.08, -0.065, -0.003], "HSE06": [0.0, 0.063, 0.014, -0.088, 0.0, -0.069, -0.002]}}, "in_r²SCAN+rVV10": {"clean_wall_energy_mJ_per_m2": 69, "single_domain": {"lattice_Å": {"a": 3.875, "c": 4.21}, "change_of_polarisation_as_the_wall_passes_by_Berry_phases_µC_per_cm2": 142.2}, "deep_in_A": {"F in place of O": {"distances_to_the_nearest_counter_ions_Å": [2.09, 2.09, 2.65, 2.67, 3.18, 3.28], "Bader_charge": -0.81}, "furthest_move_of_a_host_atom": "Pb, by 0.17 Å"}, "deep_in_B": {"F in place of O": {"distances_to_the_nearest_counter_ions_Å": [2.09, 2.09, 2.65, 2.67, 3.18, 3.28], "Bader_charge": -0.81}, "furthest_move_of_a_host_atom": "Pb, by 0.16 Å"}, "at_the_lowest_of_the_wall's_places": {"F in place of O": {"distances_to_the_nearest_counter_ions_Å": [2.09, 2.09, 2.64, 2.75, 3.08, 3.21], "Bader_charge": -0.81}, "furthest_move_of_a_host_atom": "Pb, by 0.16 Å"}}, "from_the_last_filled_level_to_the_first_empty_one_on_the_k-mesh_deep_in_A_deep_in_B_and_at_the_lowest_place_eV": {"r²SCAN+rVV10": [2.3, 2.31, 2.37], "HSE06": [3.2, 3.2, 3.27], "with_the_walls_and_no_defect": {"r²SCAN+rVV10": 2.36, "HSE06": 3.27}}, "structure_in_r²SCAN+rVV10": {"about": "The atoms within 3.9 Å of the defect at the lowest of the wall's places, in Å from it.", "atoms": ["F 0.000 0.000 0.000", "Ti -0.109 -2.072 0.217", "Ti -0.109 2.072 0.217", "Pb -0.140 0.000 -2.632", "O -1.267 1.895 -1.427", "O -1.267 -1.895 -1.427", "O 1.369 -1.897 1.352", "O 1.369 1.897 1.352", "Pb 2.726 0.000 0.374", "O 1.530 -1.908 -1.401", "O 1.530 1.908 -1.401", "O -1.483 1.950 1.409", "O -1.483 -1.950 1.409", "Pb -3.059 0.000 0.341", "Pb 0.226 0.000 3.199", "O -2.593 0.000 -2.879", "O 0.024 3.894 -0.020", "O 0.024 -3.894 -0.020"]}, "notes_on_the_results": {"doubts": ["The potential steps by 0.14 V at the wall, and the periodic cell distorts that, which can move this charged defect's energies by about 0.07 eV."]}, "run_times": ["r²SCAN+rVV10 relaxation of the unit cell in our DFT code, with starts or steps proposed by the learned potential PET-MAD, and its Berry phases (5 atoms): 31 s on 8 vCPUs (AMD EPYC).", "r²SCAN+rVV10 relaxations and elastic bands of a clean wall in our DFT code, with starts or steps proposed by the learned potential PET-MAD (65 atoms): 1,743 s on 8 vCPUs (AMD EPYC).", "r²SCAN+rVV10 single points in our DFT code, with a search for lower electronic states (65 atoms): 338 s on 8 vCPUs (AMD EPYC).", "r²SCAN+rVV10 relaxations of the clean wall in the defect's cell, in our DFT code, with starts or steps proposed by the learned potential PET-MAD (260 atoms): 1,475 s on 32 vCPUs (AMD EPYC).", "r²SCAN+rVV10 relaxations of the defect with the wall at one place, in our DFT code, with starts or steps proposed by the learned potential PET-MAD, 10 runs (260 atoms): 308 to 3,470 s each on 16 vCPUs (AMD EPYC, Intel Xeon).", "r²SCAN+rVV10 relaxations in our DFT code, where the defect's forms at the wall's places differed, from each other's: 7 s on 16 vCPUs (Intel Xeon).", "r²SCAN+rVV10 single points in our DFT code, with a search for lower electronic states, 2 runs (260 atoms): 1,454 to 13,708 s each on 16 vCPUs (AMD EPYC, Intel Xeon).", "r²SCAN single points in our DFT code, with a search for lower electronic states, 2 runs (260 atoms): 1,357 to 3,562 s each on 16 vCPUs (AMD EPYC, Intel Xeon).", "PBEsol single points in our DFT code, with a search for lower electronic states, 2 runs (260 atoms): 357 to 1,003 s each on 16 vCPUs (AMD EPYC, Intel Xeon).", "LDA single points in our DFT code, with a search for lower electronic states, 2 runs (260 atoms): 306 to 1,710 s each on 16 vCPUs (AMD EPYC, Intel Xeon).", "HSE06 single points in our DFT code, with a search for lower electronic states (260 atoms): 188 s on one H200.", "HSE06 single points in our DFT code, with a search for lower electronic states (260 atoms): 10,919 s on 32 vCPUs (Intel Xeon)."]}